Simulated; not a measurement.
{"formula": "Ba2SrSnS4", "space_group": "Imma", "property": "band gap", "method": {"name": "HSE06, without phonons or spin–orbit coupling, but for the values that name the coupling", "program": "dft", "known_error": "In our tests on 150 semiconductors to which it gave 1 to 4 eV, HSE06 missed the measured gap by 0.3 eV on average, and was up to about 1 eV too narrow in ionic ones."}, "notes": ["The change that spin–orbit coupling makes to the gap is from HSE06 made self-consistent with it.", "Coordinates of k are in the reciprocal axes of the conventional cell."], "structure": {"cell": {"a": 8.696, "b": 8.728, "c": 12.313}, "sites": [["Ba", "4a", 0, 0, 0], ["Ba", "4c", 0.25, 0.25, 0.25], ["Sr", "4d", 0.25, 0.25, 0.75], ["Sn", "4b", 0, 0, 0.5], ["S", "8h", 0, 0.0099, 0.7441], ["S", "8i", 0.2388, 0.25, 0.505]], "relaxed_in": "r²SCAN+rVV10", "starting_structure": "a calculated one from the Alexandria database"}, "values": {"band_gap_eV": 2.34, "gap_type": "indirect", "valence_top_at": "zone-boundary point k = (0.5, 0, 0.5)", "conduction_bottom_at": "Γ", "least_direct_gap_eV": 2.64, "least_direct_gap_at": "zone-boundary point k = (0.5, 0, 0.5)", "band_gap_with_spin_orbit_eV": 2.34, "least_direct_gap_with_spin_orbit_eV": 2.61}, "ground_state": {"method": "r²SCAN+rVV10", "program": "dft", "energy_above_hull_meV_per_atom": 79, "band_gap_eV": 1.83, "band_gap_with_spin_orbit_eV": 1.83, "magnetic_order": "none"}, "run_times": {"this_property": ["HSE06 single point with band energies (16 atoms, 3×3×3 k-mesh, bands at 7 k-points): 26 s on 16 vCPUs (AMD EPYC).", "HSE06 single point (16 atoms, 2×2×2 k-mesh): 11 s on 16 vCPUs (AMD EPYC).", "HSE06+SOC single point (16 atoms, 2×2×2 k-mesh): 39 s on 16 vCPUs (AMD EPYC).", "Together these used 20 vCPU-minutes."]}}